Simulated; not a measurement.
{"formula": "Fr3H2Br", "space_group": "P-3m1", "property": "refractive index and optical absorption", "method": {"name": "r²SCAN+rVV10 by independent particles, moved to HSE06's gap, without excitons, local fields, phonons or spin–orbit coupling", "program": "dft", "known_error": "In our tests on 54 crystals with direct gaps over 1.2 eV, it missed the refractive index measured below the gap by 3% on average, while Abbe numbers were about a quarter too high, and absorption near the edge was often only half the measured."}, "notes": ["The onsets share the error of HSE06's gap. In our tests on 150 semiconductors to which it gave 1 to 4 eV, HSE06 missed the measured gap by 0.3 eV on average, and was up to about 1 eV too narrow in ionic ones.", "The remaining notes are on the crystal's structure and ground state.", "Nearly all the compounds of Fr from which the hull is built are copies of like elements' compounds, so a missing competing phase is likelier than usual.", "The gap in r²SCAN+rVV10 is typically 20 to 30% too narrow, by our tests."], "structure": {"cell": {"a": 4.735, "c": 11.801}, "sites": [["Fr", "1a", 0, 0, 0], ["Fr", "2d", "1/3", "2/3", 0.2984], ["H", "2d", "1/3", "2/3", 0.8504], ["Br", "1b", 0, 0, 0.5]], "relaxed_in": "r²SCAN+rVV10", "starting_structure": "a guess, made by putting other elements into another crystal's structure, with its cell estimated from like compounds, by learned potentials and a fit to DFT's volumes"}, "values": {"refractive_index_at_long_wavelengths": 1.74, "electronic_permittivity": 3.03, "refractive_index_at_589_nm": 1.79, "refractive_index_at_589_nm_by_polarisation": {"across c": 1.79, "along c": 1.8}, "birefringence_at_long_wavelengths": 0.01, "birefringence_at_589_nm": 0.013, "abbe_number": 18, "onset_of_direct_absorption_at_1_per_μm_eV": 3.46, "onset_above_band_gap_eV": 0.19, "onset_of_direct_absorption_at_10_per_μm_eV": 3.88, "direct_absorption_at_589_nm_per_μm": 0, "efficiency_of_an_ideal_solar_cell_0.5_μm_thick_by_direct_absorption_percent": 1.4}, "ground_state": {"method": "r²SCAN+rVV10", "program": "dft", "energy_above_hull_meV_per_atom": 30, "magnetic_order": "none"}, "notes_on_the_results": {"notes": ["Every transition is moved up by 0.65 eV, which makes the least direct gap 3.38 eV, as in HSE06. The band gap in HSE06 is 3.27 eV, and without phonons nothing is absorbed between the two.", "The transition across r²SCAN+rVV10's least direct gap, at Γ, is allowed: its Kane energy 2|p|²/m is 1.36 eV, as a mean over polarisations (0.00 across c and 4.1 along c).", "Some polarisation reaches 1 per μm at 3.39 eV, and at 3.58 eV all of them do, a spread of 0.19 eV. By axis, it is first reached at 3.58 eV across c and 3.39 eV along c.", "Up to 10 eV, the mean ε₂, smoothed by 0.1 eV, has peaks of 1.6 at 4.5 eV, 2.3 at 6.5 eV, 2.8 at 7.4 eV and 2.0 at 9.0 eV."]}, "run_times": {"this_property": ["HSE06 single point with band energies (6 atoms, 50 k-points, bands at 4 k-points): 16 s on 16 vCPUs (Intel Xeon).", "r²SCAN+rVV10 single point with independent-particle optics, 2 runs (6 atoms, 72 k-points): 29 s (1 k-point for the optics, 16 empty bands) and 5.3 min (40 empty bands, k·p interpolation between the k-points) on 4 vCPUs (Intel Xeon).", "Together these used 27 vCPU-minutes."]}}